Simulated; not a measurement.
{"formula": "SrPt2Cd4", "space_group": "P4_2/mnm", "property": "optical response and colour of a metal", "method": {"name": "r²SCAN", "program": "dft", "known_error": "In our tests on 21 metals, its reflectance near 633 nm missed the measured one by 4 percentage points in the median, but by 19 to 28 in copper, TiN and AuAl₂, and in an earlier test by 38 in VN."}, "notes": ["The spectrum is that of independent particles, without local fields or spin–orbit coupling. The free electrons' damping isn't calculated, but taken as 0.1 eV. The transitions between bands are smeared by 0.1 eV, and their lifetimes, which would smooth peaks and dips, are left out.", "A reflectance is a flat surface's at normal incidence, and the colour is that of its mirror reflection in daylight. They and ε are means over polarisations. The film is free-standing and has that mean ε, and the sunlight is AM1.5G. The sphere is far smaller than the wavelength, and a value for a range is a mean over photon energy.", "The lowest plasmon is taken as the first energy at which ε₁ rises through zero with an ε₂ under 2, or under 5 if that zero is sharp. The strongest peak of energy loss can lie far higher."], "values": {"unscreened_plasma_energy_of_free_electrons_eV": 5.43, "least_unscreened_plasma_energy_over_polarisations_eV": 5.02, "polarisation_of_plasmon_and_onset": "along c", "lowest_plasmon_eV": 8.0, "interband_onset_eV": null, "reflectance_percent": {"450 nm": 53, "550 nm": 57, "633 nm": 64, "650 nm": 64}, "permittivity_at_633_nm": {"ε1": -9.6, "ε2": 15}, "interband_ε2": {"0.5 eV": 35, "0.75 eV": 34, "1 eV": 30, "1.25 eV": 19, "1.5 eV": 21, "2 eV": 14, "3 eV": 11, "5 eV": 3.7}, "plasmonic_quality_−ε1/ε2_at_633_nm": 0.64, "colour_CIELAB": {"L*": 81, "a*": 6, "b*": 5, "C*": 8}, "sunlight_absorbed_by_an_opaque_piece_percent": 36, "daylight_through_a_10_nm_film_percent": 35, "width_of_hyperbolic_range_eV": 0.0, "absorption_of_a_small_sphere_in_water_um2_per_um3": {"400 to 700 nm": 21, "700 to 1350 nm": 5.6}, "mean_interband_ε2_from_800_to_2500_nm": 27}, "structure": {"cell": {"a": 8.287, "c": 4.47}, "sites": [["Sr", "2a", 0, 0, 0], ["Pt", "4f", 0.2811, 0.2811, 0], ["Cd", "8i", 0.1575, 0.5915, 0]], "relaxed_in": "r²SCAN", "starting_structure": "a measured one from the Crystallography Open Database"}, "ground_state": {"method": "r²SCAN", "program": "dft", "energy_above_hull_meV_per_atom": 0, "magnetic_order": "none"}, "notes_on_the_results": {"notes": ["The free electrons' plasma energy is 5.43 eV (5.0 across c and 6.2 along c). The plasmon is given for light polarised along c, where the crystal conducts best. That polarisation's ε₁ first rises through zero at 6.19 eV, but with an ε₂ of 2.5 that is too damped to count as a plasmon. With such a loss a zero counts only if its width is under a fifth of its energy, and this one's width is 2.21 eV. The lowest zero that is sharp, or has little loss, is the plasmon at 8.00 eV. By axis, the lowest plasmons are: none under 8 eV across c and 8.00 eV (a zero at 6.19 eV is too damped) along c.", "For light polarised along c, the ε₂ of the transitions between bands is already over 1 at 0.3 eV, the lowest energy that is looked at, so no onset is given. A clear window, in which it stays under 1 just above the plasmon, is looked for only where the plasmon lies under 5 eV.", "At 633 nm, by axis, ε is −6.0 + 16i across c and −17 + 13i along c. Depending on the polarisation, it reflects 59% across c and 76% along c, a contrast of 17 points.", "The absorption of a small sphere of it in water has no strong, clear peak between 0.5 and 5 eV, but rises to 129 μm² per μm³ by 5 eV. The sphere's plasmon needs ε₁ near −3.5 and a small ε₂.", "From 6.19 eV to 6.64 eV, ε₁ is negative for one polarisation and positive for another. But to count as hyperbolic it has to be larger in size than ε₂ in both, and no such range is 0.05 eV wide. Within that stretch it comes nearest at 6.52 eV, where ε is −0.56 + 2.4i across c and 0.72 + 3.4i along c."]}, "run_times": {"this_property": ["r²SCAN single point with independent-particle optics (14 atoms, 192 k-points, 96-point k-mesh for the optics, 246 bands, k·p interpolation between the k-points): 3.0 min on 4 vCPUs (AMD EPYC)."]}}